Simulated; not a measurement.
{"formula": "Mg3ZnO4", "space_group": "R-3m", "property": "large polarons", "method": {"name": "r²SCAN, by Fröhlich's model and Feynman's solution of it, from the band masses, the Born charges and the vibrations at Γ", "program": "dft", "known_error": "In our tests on six simple semiconductors and halides, the electrons' coupling lay within 20% of the value that follows from measurements in five (listed by Devreese, arXiv:cond-mat/0004497) and was half of it in CuCl (whose measured phonon we took from memory), and holes, edges of d or f bands and compounds of Pb, Bi or Po weren't tested."}, "notes": ["Masses are in electron masses, at the polar phonons' energy from each band edge, and α is the Fröhlich coupling. The model leaves out short-range forces, which can trap a carrier whatever its α.", "Here k is in the reciprocal vectors of the cell that is given.", "The remaining notes are on the crystal's structure and ground state.", "The gap in r²SCAN is typically 20 to 30% too narrow, by our tests."], "values": {"electron_frohlich_coupling": 1.79, "electron_polaron_binding_meV": 145, "electron_polaron_mass_m_e": 0.54, "hole_frohlich_coupling": 4.82, "hole_polaron_binding_meV": 412, "hole_polaron_mass_m_e": null, "mean_longitudinal_polar_phonon_meV": 79}, "structure": {"cell": {"a": 2.987, "c": 29.208}, "sites": [["Mg", "3a", 0, 0, 0], ["Mg", "6c", 0, 0, 0.2503], ["Zn", "3b", 0, 0, 0.5], ["O", "6c", 0, 0, 0.1237], ["O", "6c", 0, 0, 0.3748]], "relaxed_in": "r²SCAN", "starting_structure": "a calculated one from the Materials Project"}, "ground_state": {"method": "r²SCAN", "program": "dft", "energy_above_hull_meV_per_atom": 26, "magnetic_order": "none"}, "notes_on_the_results": {"notes": ["ε∞ is 3.34 and ε₀ is 12.5, and 1/ε∞ − 1/ε₀, as a mean over directions, is 0.220. The longitudinal polar modes that screen most lie at about 83 meV.", "Electrons, at Γ: the conductivity mass is 0.39, and α uses ⟨√m⟩² = 0.38. Summed over the polar modes, α is 1.79, and with a mean phonon of 79 meV the length √(ħ/2mω) is 11.3 Å. The polaron is bound by 145 meV, and its mass is 0.54.", "Holes, at the zone-boundary point k = (0, 0, 1.5): the conductivity mass is 3.3, and α uses ⟨√m⟩² = 2.8, over 2 bands. Summed over the polar modes, α is 4.82, and with a mean phonon of 80 meV the length √(ħ/2mω) is 4.2 Å. The polaron is bound by 412 meV, and its mass is 17. With the band's anisotropy, the coupling adds to the polaron's mass, to first order, as α = 5.97 would in a round band. The bands' mixing, which is left out, would make the polaron heavier. By direction and band, the masses run from about 0.47 to 16 or more, so one mass stands for them only roughly. The polaron's mass counts as no value, since at so strong a coupling it rises steeply with any error in α, and the carrier may trap itself. At Γ the valence bands are within 0.03 eV of this edge, which a parabola with that conductivity mass wouldn't be, so the holes' values are rough.", "Each band within 0.12 eV of an edge is calculated out to 0.4 Å⁻¹ from it, and interpolated smoothly between the calculated directions. The conductivity mass is from the carriers' mean squared speed in those bands, by Boltzmann's weights. Their kT is set to two fifths of the phonons' energy, so that a parabolic band's current would be carried at that energy.", "For the coupling and the range of masses, a band is taken as a parabola in each direction, which understates α and the polaron's mass where it flattens further out. Where it doesn't reach the phonons' energy, the parabola is fitted where it comes nearest to that, and is rough. In the coupling, a split-off band counts by its Boltzmann factor at 300 K, or is left out if it's over 0.04 eV away and flat in some direction. A polaron's mass is the conductivity mass times the factor that Feynman's whole solution gives for the ellipsoid that best fits its band."]}, "run_times": {"this_property": ["r²SCAN DFPT Γ-point phonons, permittivity and Born charges with their ground state (8 atoms, 128 k-points, further k-points of its own for the field's response): 31 s on 4 vCPUs (AMD EPYC).", "r²SCAN single point with band energies, 2 runs (8 atoms, 128 k-points, bands at 56 k-points): 6 to 7 s each on 4 vCPUs (AMD EPYC).", "Together these used 2.9 vCPU-minutes."]}}